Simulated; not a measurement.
{"formula": "CeBr4", "space_group": "P2/c", "property": "band gap", "method": {"name": "HSE06, without phonons or spin–orbit coupling, but for the values that name the coupling", "program": "dft", "known_error": "In our three tests on gaps that end in an empty f level, HSE06 without spin–orbit coupling lay 0 to 1.1 eV above the measured optical gap."}, "notes": ["HSE06's band edges were sought on its k-mesh, at points where the ground state's bands lie at or near their edges, and where its own levels pointed to a narrower gap. So a place that symmetry doesn't fix is usually taken from those bands, and is only rough.", "The change that spin–orbit coupling makes to the gap is from HSE06 made self-consistent with it.", "Coordinates of k are in the reciprocal axes of the conventional cell.", "The remaining notes are on the crystal's structure and ground state.", "r²SCAN leaves the 4f electron of trivalent Ce at the Fermi level, which can make an insulator a metal. A partly filled 4f shell has several states in r²SCAN, and a calculation can end in one that is up to 0.1 eV per atom above the lowest."], "caution": "The crystal's structure or ground state is in some doubt; see the notes after the results.", "structure": {"cell": {"a": 6.864, "b": 7.798, "c": 7.017, "beta": 110.84}, "sites": [["Ce", "2e", 0, 0.1654, 0.25], ["Br", "4g", 0.2423, 0.1144, -0.001], ["Br", "4g", 0.264, 0.384, 0.5011]], "relaxed_in": "r²SCAN+rVV10", "starting_structure": "a calculated one from the Alexandria database"}, "values": {"band_gap_eV": 2.18, "gap_type": "indirect, but nearly direct", "valence_top_at": "near k = (0.28, 0, −0.39)", "conduction_bottom_at": "zone-boundary point k = (0.5, 0, 0)", "least_direct_gap_eV": 2.2, "least_direct_gap_at": "Γ", "band_gap_with_spin_orbit_eV": 2.01, "gap_type_with_spin_orbit": "direct", "valence_top_with_spin_orbit_at": "Γ", "conduction_bottom_with_spin_orbit_at": "Γ", "least_direct_gap_with_spin_orbit_eV": 2.01}, "ground_state": {"method": "r²SCAN+rVV10", "program": "dft", "energy_above_hull_meV_per_atom": 52, "band_gap_eV": 1.2, "magnetic_order": "none"}, "notes_on_the_results": {"notes": ["The remaining notes are on the crystal's structure and ground state.", "The crystal lies 52 meV per atom above another structure of this formula, one built by analogy with a form of ThBr₄, in space group I4_1/a.", "Its Ce comes out tetravalent, with no moment, which is doubtful in a compound without N, O, F or Cl: in our tests Ce was trivalent in all 30 such compounds that had a gap and a measured structure, though most of their formulas ask for that. So the real crystal, if it exists, may have moments on Ce, and then a narrower gap or none, whatever the method's usual error."]}, "run_times": {"this_property": ["HSE06 single point with band energies, 2 runs (10 atoms): 2.6 min (20 k-points, bands at 10 k-points) and 3.8 min (48 k-points, bands at 8 k-points) on 16 vCPUs (Intel Xeon).", "r²SCAN+SOC single point with band energies (10 atoms, 16 k-points, with a search for the band edges over many further k-points): 11 s on 16 vCPUs (Intel Xeon).", "HSE06+SOC single point with band energies (10 atoms, 20 k-points, bands at 4 k-points): 25 min on 16 vCPUs (Intel Xeon).", "r²SCAN single point, 2 runs (10 atoms): 16 s (36 k-points) and 26 s (120 k-points) on 4 vCPUs (Intel Xeon).", "r²SCAN single point with band energies (10 atoms, 36 k-points, bands at 77 k-points): 12 s on 16 vCPUs (Intel Xeon).", "r²SCAN single point with band energies (10 atoms, 36 k-points, bands at 24 k-points): 18 s on 4 vCPUs (Intel Xeon).", "Together these used 8.7 vCPU-hours."]}}